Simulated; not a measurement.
{"formula": "Cs2GeP4O13", "space_group": "P-1", "property": "elastic stiffness", "method": {"name": "r²SCAN, from the stresses under strains of about 1% with the atoms relaxed, at 0 K", "program": "dft", "known_error": "In our tests of r²SCAN on semiconductors and insulators without moments, the bulk modulus was typically 6% from the measured one (167 crystals), and the shear modulus 4%, mostly too high (57)."}, "notes": ["The constants are the independent ones, in Voigt's notation, with x along a and y in the plane of a and b.", "The first three moduli are a polycrystal's, as Hill's means of Reuss's and Voigt's bounds, and they give the sound speeds and the Debye temperature. The hydrostatic bulk modulus is a single crystal's, in the limit of zero pressure. The minimum conductivity is Cahill's estimate of what vibrations alone would carry in the same solid fully disordered, at high temperature, and isn't the crystal's.", "An elastically stable crystal can still have unstable vibrations.", "The remaining notes are on the crystal's structure and ground state.", "The gap in r²SCAN is typically 20 to 30% too narrow, by our tests."], "caution": "Some of these results are doubtful; see the notes after them.", "structure": {"cell": {"a": 4.984, "b": 7.875, "c": 16.021, "alpha": 84.84, "beta": 84.57, "gamma": 80.96}, "sites": [["Cs", "2i", 0.1699, 0.2461, 0.4877], ["Cs", "2i", 0.2268, 0.2026, 0.9699], ["Ge", "2i", 0.0528, 0.431, 0.2415], ["P", "2i", 0.1644, 0.9136, 0.6955], ["P", "2i", 0.1854, 0.811, 0.2142], ["P", "2i", 0.3866, 0.7246, 0.847], ["P", "2i", 0.4884, 0.5823, 0.3349], ["O", "2i", 0.0118, 0.1037, 0.7111], ["O", "2i", 0.0524, 0.2051, 0.29], ["O", "2i", 0.0568, 0.6574, 0.1936], ["O", "2i", 0.2034, 0.4841, 0.6714], ["O", "2i", 0.2248, 0.5831, 0.8271], ["O", "2i", 0.2383, 0.9324, 0.1419], ["O", "2i", 0.2941, 0.8029, 0.9272], ["O", "2i", 0.3101, 0.9221, 0.6114], ["O", "2i", 0.3082, 0.3495, 0.1558], ["O", "2i", 0.3326, 0.4426, 0.3099], ["O", "2i", 0.3586, 0.8715, 0.7695], ["O", "2i", 0.3886, 0.6485, 0.4173], ["O", "2i", 0.4525, 0.7368, 0.2599]], "relaxed_in": "r²SCAN", "starting_structure": "a calculated one from the Materials Project"}, "values": {"bulk_modulus_GPa": 32.7, "shear_modulus_GPa": 20.6, "young_modulus_GPa": 51.1, "poisson_ratio": 0.24, "elastically_stable": true, "elastic_constants_GPa": {"C11": 101, "C12": 18.9, "C13": 22.3, "C22": 79.7, "C23": 6.7, "C33": 49.9, "C44": 8.8, "C55": 22.6, "C66": 29.1, "C14": 4.9, "C15": -9.4, "C16": -12.8, "C24": 1.6, "C25": 2.6, "C26": -11.6, "C34": 4.7, "C35": 0.9, "C36": -0.6, "C45": -2.0, "C46": -0.9, "C56": 8.1}, "density_g_per_cm3": 3.61, "hydrostatic_bulk_modulus_GPa": 29.2, "bulk_modulus_bounds_GPa": [29.2, 36.3], "shear_modulus_bounds_GPa": [16.9, 24.3], "universal_anisotropy_index": 2.4, "bulk_over_shear_modulus": 1.59, "young_moduli_along_x_y_z_GPa": [81.6, 70.6, 42.7], "linear_compressibilities_along_x_y_z_per_TPa": [5.15, 11.4, 17.7], "longitudinal_sound_speed_km_per_s": 4.08, "transverse_sound_speed_km_per_s": 2.39, "mean_sound_speed_km_per_s": 2.65, "debye_temperature_K": 317, "minimum_lattice_thermal_conductivity_W_per_m_K": 0.8}, "measured": ["Measured: density 3.66 g/cm³ (triclinic, single crystal, 298 K, calculated from X-ray cell, single-crystal X-ray diffraction)."], "ground_state": {"method": "r²SCAN", "program": "dft", "energy_above_hull_meV_per_atom": 0, "magnetic_order": "none"}, "notes_on_the_results": {"notes": ["The crystal is so anisotropic that its polycrystal's shear modulus, and what follows from that, is only a rough guide."]}, "run_times": {"this_property": ["r²SCAN relaxation in a fixed cell for the elastic constants, 13 runs (40 atoms, 32 k-points): from 37 s (4 steps) to 56 s (7 steps) on 16 vCPUs (AMD EPYC), summing to 9.9 min."]}}